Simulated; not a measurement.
{"formula": "Sr2Ni3Ge5", "space_group": "Ibam", "property": "optical response and colour of a metal", "method": {"name": "r²SCAN", "program": "dft", "known_error": "In our tests on 21 metals, its reflectance near 633 nm missed the measured one by 4 percentage points in the median, but by 19 to 28 in copper, TiN and AuAl₂, and in an earlier test by 38 in VN."}, "notes": ["The spectrum is that of independent particles, without local fields or spin–orbit coupling. The free electrons' damping isn't calculated, but taken as 0.1 eV. The transitions between bands are smeared by 0.1 eV, and their lifetimes, which would smooth peaks and dips, are left out.", "A reflectance is a flat surface's at normal incidence, and the colour is that of its mirror reflection in daylight. They and ε are means over polarisations. The film is free-standing and has that mean ε, and the sunlight is AM1.5G. The sphere is far smaller than the wavelength, and a value for a range is a mean over photon energy. The dip is the lowest clear local minimum from 390 to 750 nm, and its place is only rough.", "The lowest plasmon is taken as the first energy at which ε₁ rises through zero with an ε₂ under 2, or under 5 if that zero is sharp. The strongest peak of energy loss can lie far higher. Over 8 eV ε₁ often grazes zero, so the plasmon can be many eV wide, and another zero could have counted. Its energy hasn't been tested against measurement."], "values": {"unscreened_plasma_energy_of_free_electrons_eV": 3.62, "least_unscreened_plasma_energy_over_polarisations_eV": 3.34, "polarisation_of_plasmon_and_onset": "along c", "lowest_plasmon_eV": 14.63, "interband_onset_eV": null, "reflectance_percent": {"450 nm": 40, "550 nm": 45, "633 nm": 53, "650 nm": 54}, "permittivity_at_633_nm": {"ε1": -3.9, "ε2": 13}, "dip_in_reflectance": {"wavelength_nm": 440, "reflectance_percent": 39}, "interband_ε2": {"0.5 eV": 80, "0.75 eV": 49, "1 eV": 34, "1.25 eV": 25, "1.5 eV": 19, "2 eV": 12, "3 eV": 11, "5 eV": 8.5}, "plasmonic_quality_−ε1/ε2_at_633_nm": 0.31, "colour_CIELAB": {"L*": 74, "a*": 3, "b*": 7, "C*": 8}, "sunlight_absorbed_by_an_opaque_piece_percent": 41, "daylight_through_a_10_nm_film_percent": 37, "width_of_hyperbolic_range_eV": 0.0, "absorption_of_a_small_sphere_in_water_um2_per_um3": {"400 to 700 nm": 20, "700 to 1350 nm": 6.3}, "mean_interband_ε2_from_800_to_2500_nm": 38}, "structure": {"cell": {"a": 10.037, "b": 11.94, "c": 5.952}, "sites": [["Sr", "8j", 0.2415, 0.3682, 0], ["Ni", "4a", 0, 0, 0.25], ["Ni", "8j", 0.1125, 0.6303, 0], ["Ge", "4b", 0.5, 0, 0.25], ["Ge", "8g", 0, 0.2429, 0.25], ["Ge", "8j", 0.1465, 0.1044, 0]], "relaxed_in": "r²SCAN", "starting_structure": "a calculated one from the Alexandria database"}, "ground_state": {"method": "r²SCAN", "program": "dft", "energy_above_hull_meV_per_atom": 17, "magnetic_order": "none"}, "notes_on_the_results": {"notes": ["The free electrons' plasma energy is 3.62 eV (3.3 along a, 3.7 along b and 3.8 along c). The plasmon is given for light polarised along c, where the crystal conducts best. That polarisation's ε₁ first rises through zero at 3.23 eV, but with an ε₂ of 10 that is too damped to count as a plasmon. The lowest zero that is sharp, or has little loss, is the plasmon at 14.63 eV.", "Up to 8 eV, the mean ε₂ of the transitions between bands has a local peak of 12 at 3.4 eV. For light polarised along c, the ε₂ of the transitions between bands is already over 1 at 0.3 eV, the lowest energy that is looked at, so no onset is given. A clear window, in which it stays under 1 just above the plasmon, is looked for only where the plasmon lies under 5 eV.", "At 633 nm, by axis, ε is −2.0 + 10i along a, −4.3 + 12i along b and −5.5 + 15i along c. Depending on the polarisation, it reflects 47% along a, 54% along b and 58% along c, a contrast of 10 points by the unrounded values.", "The absorption of a small sphere of it in water has no strong, clear peak between 0.5 and 5 eV, but rises to 59 μm² per μm³ by 5 eV. The sphere's plasmon needs ε₁ near −3.5 and a small ε₂.", "From 2.14 eV to 3.22 eV, ε₁ is negative for one polarisation and positive for another, and that is the widest of several such stretches. But to count as hyperbolic it has to be larger in size than ε₂ in both, and no such range is 0.05 eV wide. Within that stretch it comes nearest at 2.32 eV, where ε is 2.4 + 8.7i along a, −1.3 + 11i along b and −3.5 + 13i along c."]}, "run_times": {"this_property": ["r²SCAN single point with independent-particle optics (20 atoms, 192 k-points, 96-point k-mesh for the optics, 301 bands, k·p interpolation between the k-points): 3.8 min on 16 vCPUs (Intel Xeon)."]}}